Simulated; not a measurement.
{"property": "adsorption energy", "adsorbate": "HCl", "adsorbate_name": "hydrogen chloride", "adsorbate_formula": "HCl", "surface": "bare θ-TaN(0001), ending in Ta", "series": ["Adsorption of the hydrides of Si, P, S and Cl on bare θ-TaN(0001), ending in Ta, changing the element", "Adsorption of the hydrogen halides on bare θ-TaN(0001), ending in Ta, changing the halogen", "Adsorption of chlorinating gases on bare θ-TaN(0001), ending in Ta, changing the gas", "Adsorption of HCl on the bare close-packed faces of TiN, TaN and WC, changing the compound"], "definition": "The energy of the slab with one adsorbate, less those of the relaxed clean slab and the free adsorbate, so that a negative one means binding. It has no zero-point, thermal or spin–orbit term.", "method": "Plane-wave PAW DFT, with a dipole correction and Gaussian smearing of 0.2 eV, extrapolated to none. r²SCAN+rVV10 relaxed the slabs at a cutoff of 570 eV with a shifted 2×2 mesh, and their energies are single points with a shifted 3×3 mesh. rev-vdW-DF2, vdW-DF2 and RPBE each relaxed the lowest structure and its references again, with no search of its own (so a looser form may be lower in it) and with the slab scaled to its own lattice, at 510 eV (570 for vdW-DF2). The free adsorbate is in a box, at Γ with 0.01 eV of smearing. The DFT code's cutoffs are the middle of a smooth edge, and its single points have its search for lower electronic states. The slab's runs have no spin.", "slab": "The slab was cut from the bulk crystal, with 7 atomic layers, and Ta outermost on both sides. The lowest 3 are held at the bulk's places. Its cell has 48 Ta and 36 N, and one adsorbate on one side, which is 1.12 per nm².", "search": "The learned potential PET-MAD with D3 and another learned potential proposed poses from 208 starts and 24 further moves. DFT took a few steps in 13 trials, and went on to relax 7. The search was for the whole molecule, and didn't look for its reactions, whose products may lie much lower. Starts were put in contact, so a barrier may lie between the gas and a structure here.", "known_errors": "Against 5 measured energies of small molecules on RuO₂, IrO₂ and TiN, r²SCAN+rVV10 failed our check. It missed them by 0.47 eV on average (41% of their mean), mostly binding too strongly. The other methods' errors in the energies were 31% in rev-vdW-DF2, 17% in vdW-DF2 and 36% in RPBE. None of those adsorbates had Cl. Against the RPA on its own structures, on Cu, Ru, Mo and TiN, r²SCAN+rVV10 bound molecules more strongly by 0.42 eV on average (44%, in 38 cases), and atoms and radicals by 0.45 eV (12%, in 17). rev-vdW-DF2 did so by 21% and 13%. In 70 random cases, two searches that were at least as thorough as this one differed by over 0.05 eV in five (by up to 1.2 eV, or about 50%), and in a sixth only one of them found a minimum with the molecule whole. So a lower structure is missed in a few per cent or more. In 25 cases, 1.3 to 2 times the area moved the energy by 0.02 eV on average (1%), and 0.19 at most. On ten metallic faces two more held layers moved CO's and O's energies by 0.06 eV on average (2%), and by 0.13 at most.", "notes": ["θ-TaN has the structure of WC, and isn't the usual hexagonal phase, ε. Barrier films are mostly cubic or amorphous.", "The energies here count from a higher, metastable form."], "adsorption_energy_eV": {"r²SCAN+rVV10": -0.4, "rev-vdW-DF2": -0.32, "vdW-DF2": -0.15, "RPBE": 0.05}, "agreement": "The functionals disagree on the sign, which is negative only in r²SCAN+rVV10, rev-vdW-DF2 and vdW-DF2. They span 0.45 eV, or 112% of r²SCAN+rVV10's value.", "lower_product_from_another_start": {"about": "So in r²SCAN+rVV10 the whole adsorbate is at best metastable. The barrier to this wasn't calculated and may be high, and other products may lie lower.", "binding": "It is split into Cl (bonded to the surface's Ta) and H (bonded to the surface's Ta). Within the adsorbate 1 Cl–H bond opened.", "energy_from_the_same_zero_eV": {"r²SCAN+rVV10": -4.49, "rev-vdW-DF2": -4.06, "vdW-DF2": -3.59, "RPBE": -3.45}}, "in_r²SCAN+rVV10": {"geometry": {"about": "A bond here is a distance within 0.4 Å of the sum of two covalent radii, or 0.3 Å with H.", "binding": "Its Cl is bonded to 1 Ta of the surface.", "bonds_to_the_surface": {"adsorbate Cl to surface Ta (which had 3 N among its neighbours)": {"ang": [2.65], "bond_index_ICOBI": [0.35]}}, "height_of_its_lowest_Cl_over_the_outermost_Ta_ang": 2.7, "its_most_changed_bonds_free_and_adsorbed_ang": {"Cl–H": [[1.278, 1.299]]}, "largest_move_in_the_slab_but_for_H_ang": {"Ta": 0.07}, "shortest_distance_to_its_periodic_images_ang": 8.95}, "parts_of_the_energy_eV": {"straining_the_slab": 0.05, "straining_the_adsorbate": 0.01, "joining_the_two_in_those_shapes": -0.46}, "rVV10's_term_within_the_whole_eV": -0.17, "bader_charges_e": {"net_on_the_adsorbate's_atoms": -0.04, "at_its_closest_bonds_before_and_after": {"adsorbate Cl": [-0.29, -0.34], "surface Ta (which had 3 N among its neighbours)": [0.79, 0.87]}}, "dipole_of_the_free_adsorbate_debye": 1.12, "work_function_clean_and_covered_eV": [5.23, 4.52], "d_band_centre_of_the_clean_site_from_the_fermi_level_eV": {"Ta": 1.42}, "vibrations": {"about": "Harmonic and unscaled. The slab is fixed but for atoms bonded to the adsorbate (unless 6.5 or more times as heavy as their partner), so some modes are partly the slab's. The zero-point change is with all of it fixed. The adsorbed list has only modes with over 12% of their kinetic energy on the adsorbate. Modes against the surface are rough, and those under 100 cm⁻¹ aren't listed.", "free_per_cm": [2974], "adsorbed_per_cm": [2707, 467, 194, 171, 129], "change_of_zero_point_energy_on_adsorption_eV": 0.04}, "structure": {"about": "In Å, from the slab's nearest atom, with z along the outward normal.", "cell_ang": [[10.15, 0.0, 0.0], [-5.075, 8.79, 0.0], [0.0, 0.0, 26.0]], "adsorbate": ["Cl 0.11 0.20 2.64", "H -0.49 -0.86 3.10"], "nearest_atoms_of_the_slab": ["Ta 0.00 0.00 0.00", "Ta -2.55 -1.47 -0.07", "Ta 0.01 -2.94 -0.07", "Ta 2.55 1.49 -0.07", "Ta 0.01 2.95 -0.07", "Ta 2.55 -1.48 -0.07", "Ta -2.55 1.47 -0.07", "N 0.85 1.47 -1.52", "N 0.85 -1.46 -1.52", "N -1.68 0.00 -1.52"]}}, "as_the_other_functionals_relaxed_it": {"rev-vdW-DF2": {"lattice_longer_by_percent": 0.3, "bond_from_its_Cl_to_Ta_ang": 2.65}, "vdW-DF2": {"lattice_longer_by_percent": 2.7, "bond_from_its_Cl_to_Ta_ang": 2.92}, "RPBE": {"lattice_longer_by_percent": 1.2, "bond_from_its_Cl_to_Ta_ang": 2.87}}, "orbital_levels_from_the_vacuum_eV": {"about": "An empty level within 1.2 eV of the vacuum is left out.", "r²SCAN+rVV10": {"free_adsorbate": {"highest_filled": -8.34}}}, "runs_below": "They are those on the slab with its adsorbate, and any that ran out of memory. The references' had like inputs, and are left out with their warnings. The first steps were stopped after six on purpose, which the DFT code can call a failure.", "run_times": ["relaxations with a learned potential, and not DFT (86 atoms): 21 s on one shared H100.", "search for poses with the learned potential PET-MAD-S 1.6.0 and D3 (86 atoms): 332 s on 16 vCPUs (Intel Xeon).", "r²SCAN+rVV10 first steps from several poses in the DFT code, 5 runs (86 atoms): 200 to 1,234 s each on 8 vCPUs (AMD EPYC).", "r²SCAN+rVV10 relaxation, 6 runs (86 atoms): 285 to 822 s each on 8 vCPUs (AMD EPYC).", "r²SCAN+rVV10 forces at displaced structures, for vibrations, in the DFT code (86 atoms): 1,114 s on 8 vCPUs (AMD EPYC).", "run in the DFT code that needed more memory, 2 runs: 405 to 515 s each on 8 vCPUs (AMD EPYC).", "r²SCAN+rVV10 single point (86 atoms): 406 s on 16 vCPUs (AMD EPYC).", "r²SCAN+rVV10 single point (86 atoms): 407 s on 8 vCPUs (AMD EPYC).", "rev-vdW-DF2 relaxation, 2 runs (86 atoms): 89 to 138 s each on 8 vCPUs (AMD EPYC).", "rev-vdW-DF2 single point, 2 runs (86 atoms): 90 s each on 8 vCPUs (AMD EPYC).", "vdW-DF2 relaxation, 2 runs (86 atoms): 121 to 203 s each on 8 vCPUs (AMD EPYC).", "vdW-DF2 single point, 2 runs (86 atoms): 112 s each on 8 vCPUs (AMD EPYC).", "RPBE relaxation, 2 runs (86 atoms): 76 to 102 s each on 8 vCPUs (AMD EPYC).", "RPBE single point, 2 runs (86 atoms): 83 to 90 s each on 8 vCPUs (AMD EPYC)."]}